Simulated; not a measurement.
{"formula": "Cs3BaNi2F9", "space_group": "P-3m1", "property": "magnetic ground state among collinear orders", "method": {"name": "r²SCAN+U (U = 2.4 eV on Ni)", "program": "dft", "known_error": "On oxides and halides with a U in our tests, it told rightly whether a magnet has a net moment or is an antiferromagnet in 158 of 184, missed measured ordered moments by 0.3 μB on average, and gave an order to 10 of 11 that really have none. Its competing phases and elements may have used any of our builds. Put on one zero, their energies agreed within 0.13 meV per atom in nine of ten, but about one magnetic run in fifty ended in another state."}, "notes": ["The moments are spins alone, and a site's is that within a sphere whose radius is about 0.4 of its atom's shortest bond.", "A label such as F2 counts that element's sites, in the structure's order.", "In our tests on five chlorides and bromides, the gap in r²SCAN with a U was up to 1.5 eV too narrow. We have tested no fluoride, whose gap may be several eV too narrow."], "caution": "Some of these results are doubtful; see the notes after them.", "values": {"magnetic_order": "antiferromagnetic", "kind_of_order_is_decided_in_this_method": true, "net_moment_μB_per_formula_unit": 0.0, "site_moments_μB": {"Ni": [1.75, -1.75], "F2": [0.03, -0.03]}, "list_of_orders": [{"order": "the ground state's order (spins opposed in all of the Ni–Ni pairs at 4.26 Å and all at 6.59 Å)", "energy_meV_per_magnetic_atom": -20}, {"order": "spins opposed in all of the Ni–Ni pairs at 4.26 Å and none at 6.59 Å", "energy_meV_per_magnetic_atom": -19.9}, {"order": "spins opposed in 2/3 of the Ni–Ni pairs at 4.26 Å and 1/3 at 6.59 Å", "energy_meV_per_magnetic_atom": -13.6}, {"order": "spins opposed in 2/3 of the Ni–Ni pairs at 4.26 Å and 2/3 at 6.59 Å", "energy_meV_per_magnetic_atom": -13.4}, {"order": "parallel spins", "energy_meV_per_magnetic_atom": 0}]}, "structure": {"cell": {"a": 6.223, "c": 7.822}, "sites": [["Cs", "1a", 0, 0, 0], ["Cs", "2d", "1/3", "2/3", 0.3129], ["Ba", "1b", 0, 0, 0.5], ["Ni", "2d", "1/3", "2/3", 0.8535], ["F", "3e", 0.5, 0, 0], ["F", "6i", 0.1847, 0.8153, 0.701]], "relaxed_in": "r²SCAN+U (U = 2.4 eV on Ni)", "starting_structure": "a calculated one from the Alexandria database"}, "ground_state": {"method": "r²SCAN+U", "program": "dft", "energy_above_hull_meV_per_atom": 48}, "notes_on_the_results": {"notes": ["By their coarse meshes of k-points, the list's energies can be several meV off.", "Spins are opposed in all of the Ni–Ni pairs at 4.26 Å. The spins form alternating (001) layers, 2.3 to 5.5 Å apart. The pairs that F bridges at over 140° are Ni–F–Ni at 4.26 Å (180°), all opposed.", "This is the lowest state found from nine collinear starts. The list's distances and energies, per Ni, are from rougher runs with fewer k-points, on the structure relaxed from parallel spins. With the full k-points, and relaxed only where that promised a gain, this state lies 20 meV per Ni below parallel spins. Relaxing this order promised next to no gain, so its structure is the one to which the parallel start relaxed. The list leaves out further states, from −7.0 up."]}}